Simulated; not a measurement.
{"formula": "NiMoO4", "space_group": "C2/m", "property": "lattice thermal conductivity", "of": {"temperature_K": 600}, "method": {"name": "the phonons' Boltzmann equation with three-phonon, four-phonon and isotope scattering but none by spins, and wave-like tunnelling between branches, on forces from r²SCAN+U", "program": "The DFT code, phono3py 4.13 and FourPhonon 1.3, with our own scripts for the force constants", "known_error": "In our test of r²SCAN near 300 K on 7 crystals with such strongly damped phonons, it was typically a factor of 1.4 from the measured value, and mostly too low. None of those was a metal or a magnet, or held hydrogen."}, "notes": ["The crystal is taken as perfectly ordered, and any mixing of its elements on one kind of site, as in a solid solution, would usually lower the conductivity, and greatly if their masses differ widely.", "The conductivity is a mean over directions, for the perfect lattice as it is at 0 K, whether or not that survives to this temperature.", "The force constants were fitted to the forces in 70 randomly displaced supercells, with Born charges found by perturbation theory with PBEsol+U, on the crystal as relaxed in that.", "The forces are those of the ferromagnetic state that was calculated, at 0 K. Heat that the spins carry is left out, and so is their scattering of phonons. That scattering would lower the lattice's part, above all where the spins are disordered. In our test at 300 K, MnF₂, MnO and MnTe, and NiO and Fe₂O₃ with a U, came out at 0.7 to 1.4 times their measured conductivities, but Cr₂O₃ at 3.4 times.", "The strongest bonds set the cubic forces' share, which says little of a loosely held atom.", "The carriers' medians are weighted by the heat that each mode carries, and that of the free path needn't be the product of the other two. These medians follow whichever modes still carry the heat, so more scattering can raise them.", "Branches are counted from the lowest at each wavevector.", "The phonons' mesh has 250 wavevectors, and a listed mode's share of the heat is that of all its equivalent wavevectors together. The modes nearest Γ also stand for the longer waves that the mesh misses, so their shares, and those of the lowest frequencies, depend on the mesh.", "Tunnelling between branches is in the conductivity, and is left out of the shares of the heat and of the medians. Tunnelling isn't calculated again for any figure in grains, with one isotope or without four-phonon scattering.", "The grains' walls are taken to scatter every phonon.", "The heat capacity and the diffusivity too are the vibrations' alone.", "Wavevectors q are in the reciprocal axes of the conventional cell.", "The remaining notes are on the crystal's structure and ground state.", "In our tests on oxides of divalent Mn or Ni, the gap in r²SCAN with a U was mostly too narrow, by up to 1.8 eV.", "r²SCAN+U can choose the wrong magnetic order, or give one to a crystal that really has none."], "caution": "Some of these results are doubtful; see the notes after them.", "values": {"conductivity_W_per_m_K": 2.7, "conductivity_by_axis_W_per_m_K": {"a": 2.7, "b": 2.4, "c": 3.0}, "isotopically_pure_conductivity_W_per_m_K": 2.7, "conductivity_in_100_nm_grains_W_per_m_K": 2.2, "lattice_thermal_diffusivity_mm2_per_s": 0.88, "isochoric_heat_capacity_MJ_per_m3_K": 3.06, "heat_carriers": {"median_free_path_nm": 17, "median_speed_km_per_s": 3.1, "median_lifetime_ps": 4.5, "percent_of_heat_capacity_that_carries_half_the_heat": 0.57}, "frequency_below_which_heat_is_carried_cm-1": {"50%": 66, "90%": 231}, "percent_of_heat_by_frequency_cm-1": {"0 to 50": 37, "50 to 100": 40, "100 to 150": 8, "150 to 200": 3, "200 to 250": 3, "250 to 300": 2, "300 to 350": 1, "350 to 400": 1, "400 to 450": 1, "over 450": 5}, "percent_of_heat_by_branch": {"1": 36, "2": 20, "3": 22, "4": 2, "5": 1, "6": 1, "7 to 72": 18}, "modes_that_carry_the_most_heat": [{"branch": 1, "at": "q = (1/5, 0, 0)", "equivalent_wavevectors": 2, "frequency_cm-1": 23, "speed_km_per_s": 3.2, "lifetime_ps": 67, "percent_of_heat": 6.0}, {"branch": 2, "at": "q = (1/5, 1/5, 0)", "equivalent_wavevectors": 4, "frequency_cm-1": 31, "speed_km_per_s": 2.8, "lifetime_ps": 25, "percent_of_heat": 3.2}, {"branch": 1, "at": "q = (1/5, 1/5, 0)", "equivalent_wavevectors": 4, "frequency_cm-1": 30, "speed_km_per_s": 2.7, "lifetime_ps": 26, "percent_of_heat": 3.0}, {"branch": 3, "at": "q = (1/5, 1/5, −1/5)", "equivalent_wavevectors": 4, "frequency_cm-1": 78, "speed_km_per_s": 5.8, "lifetime_ps": 4.6, "percent_of_heat": 2.8}, {"branch": 3, "at": "q = (0, 0, 1/5)", "equivalent_wavevectors": 2, "frequency_cm-1": 67, "speed_km_per_s": 6.7, "lifetime_ps": 5.5, "percent_of_heat": 2.6}, {"branch": 3, "at": "q = (1/5, 0, 0)", "equivalent_wavevectors": 2, "frequency_cm-1": 47, "speed_km_per_s": 6.0, "lifetime_ps": 7.8, "percent_of_heat": 2.6}, {"branch": 3, "at": "q = (1/5, 0, −1/5)", "equivalent_wavevectors": 2, "frequency_cm-1": 66, "speed_km_per_s": 6.7, "lifetime_ps": 5.1, "percent_of_heat": 2.5}, {"branch": 1, "at": "q = (0, 1/5, 0)", "equivalent_wavevectors": 2, "frequency_cm-1": 21, "speed_km_per_s": 2.8, "lifetime_ps": 33, "percent_of_heat": 2.4}], "heat_capacity_weighted_anharmonic_linewidth_percent_of_frequency": 4.6, "cubic_forces_at_classical_thermal_displacements_percent_of_harmonic": 20, "four_phonon_percent_of_heat_carrying_phonons_scattering": 14, "tunnelling_percent_of_conductivity": 24}, "structure": {"cell": {"a": 9.611, "b": 8.794, "c": 7.649, "beta": 114.04}, "sites": [["Ni", "4g", 0, 0.1856, 0], ["Ni", "4i", 0.1852, 0, 0.3426], ["Mo", "4h", 0, 0.2188, 0.5], ["Mo", "4i", 0.2194, 0, 0.8619], ["O", "4i", 0.1504, 0, 0.0604], ["O", "4i", 0.1529, 0, 0.5888], ["O", "8j", 0.0012, 0.1514, 0.7368], ["O", "8j", 0.1559, 0.3381, 0.5793], ["O", "8j", 0.1612, 0.3443, 0.0783]], "relaxed_in": "r²SCAN+U (U = 2.4 eV on Ni and 2.7 eV on Mo)", "starting_structure": "a calculated one from the Materials Project"}, "ground_state": {"method": "r²SCAN+U", "program": "dft", "energy_above_hull_meV_per_atom": 0, "magnetic_order": "ferromagnetic", "kind_of_order_is_decided_in_this_method": false}, "notes_on_the_results": {"notes": ["The conductivity would be 15% higher without four-phonon scattering, and unchanged in the relaxation-time approximation.", "Our own correction for the longest sound waves, which phono3py's mesh samples poorly, gives 13% of the conductivity.", "At 600 K its phonons are strongly damped. Heat then also shifts their frequencies, which is left out, and can change the value by a third or more.", "A separate calculation of its harmonic spectrum, by frozen waves, found no imaginary mode at its own wavevectors.", "The remaining notes are on the crystal's structure and ground state.", "The magnetic order is undecided, since the lowest states are too close to rank with confidence.", "The gap depends on the order: in r²SCAN+U and on the same k-points, another state, with opposed spins and no net moment, has a gap that is 0.14 eV wider."]}, "run_times": {"this_property": ["Drawing of randomly displaced supercells: 2 s on 4 vCPUs (AMD EPYC).", "r²SCAN+U single point, 74 runs (spin-polarised): from 20 s (72 atoms, 4 k-points) to 2.0 min (120 atoms, 2×2×2 k-mesh) on 16 vCPUs (AMD EPYC), summing to 55 min.", "PBEsol+U single point (24 atoms, 36 k-points, spin-polarised): 15 s on 4 vCPUs (AMD EPYC).", "PBEsol+U single point (24 atoms, 144 k-points, spin-polarised): 18 s on 16 vCPUs (AMD EPYC).", "PBEsol+U relaxation (24 atoms, 36 k-points, spin-polarised, 6 steps): 14 s on 16 vCPUs (AMD EPYC).", "PBEsol+U single point with band energies, 3 runs (24 atoms, 144 k-points, spin-polarised): from 23 s (bands at 79 k-points) to 29 s (bands at 63 k-points) on 16 vCPUs (AMD EPYC), summing to 75 s.", "PBEsol+U DFPT permittivity and Born charges with their ground state (24 atoms, 36 k-points, 4×4×4 k-mesh for the field's response in a reduced basis, spin-polarised): 3.9 min on 16 vCPUs (AMD EPYC).", "phono3py and FourPhonon, phonon Boltzmann transport with three-phonon scattering and randomly sampled four-phonon processes, after a fit of force constants to given forces (24 atoms, 250 three-phonon q-points): 7.8 min on 16 vCPUs (AMD EPYC).", "Together these used 18 vCPU-hours."]}}